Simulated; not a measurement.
{"formula": "Mn6Co5Ga", "space_group": "Cmmm", "property": "relaxed structure and formation energy", "method": {"name": "r²SCAN", "program": "dft", "known_error": "On magnetic metals in our tests, it missed measured formation enthalpies by 0.08 eV per atom and volumes by 2% on average. Its competing phases and elements may have used one too. Put on one zero, their energies agreed within 0.13 meV per atom in nine of ten, but about one magnetic run in fifty ended in another state."}, "notes": ["A learned potential took the relaxation's first steps, and DFT finished it. No distortion of lower symmetry was looked for, except any that an order of spins or orbitals brings, so the crystal may be unstable against one.", "The hull is built from a list of measured and predicted phases of these elements, in the same method. Most of those were relaxed by a learned potential and then loosely by DFT, which in a few left the potential's cell as it was.", "In our tests the cohesive energies of 22 transition metals missed by 0.4 eV per atom on average, and a compound carries its elements' errors in proportion.", "The states at the Fermi level are averaged over about 0.1 eV.", "A label such as Mn1 counts that element's sites, in the structure's order.", "The formation energy is relative to antiferromagnetic δ-Mn (lower in r²SCAN than its usual form), ferromagnetic fcc Co (lower in r²SCAN than its usual form) and α-Ga.", "Our list of phases has no other structure of this formula, so none was compared.", "r²SCAN puts the magnetic metals Cr, Fe and Co too low in energy beside many of their compounds, so one that has been made can seem unstable, most of all where that element is among its competing phases. In our tests, the formation energies of CoSb, Co₂P, Zr₂Co, HfCo₂, FeGe, FeSi and Cr₃Si lay about 0.1 to 0.2 eV per atom above measured ones, but those of Pt's alloys with Cr or Fe (CrPt₃, FePt, FePt₃ and Fe₃Pt) lay about as far below.", "r²SCAN can give a metal moments that are too large, or that the real one lacks, and can choose the wrong order.", "r²SCAN's large moments on Mn made several metals' volumes over 5% too large in our tests."], "structure": {"cell": {"a": 4.099, "b": 12.304, "c": 5.844}, "sites": [["Mn", "4k", 0, 0, 0.2326], ["Mn", "8n", 0, 0.3274, 0.2436], ["Co", "2b", 0.5, 0, 0], ["Co", "4i", 0, 0.1653, 0], ["Co", "4j", 0, 0.1639, 0.5], ["Ga", "2c", 0.5, 0, 0.5]], "relaxed_in": "r²SCAN", "before_relaxation": {"source": "a calculated one from the Alexandria database", "space_group": "Cmmm", "cell": {"a": 4.079, "b": 12.242, "c": 5.774}, "sites": [["Mn", "4k", 0, 0, 0.2418], ["Mn", "8n", 0, 0.3301, 0.2467], ["Co", "2b", 0.5, 0, 0], ["Co", "4i", 0, 0.1657, 0], ["Co", "4j", 0, 0.1651, 0.5], ["Ga", "2c", 0.5, 0, 0.5]]}}, "values": {"formation_energy_eV_per_atom": -0.194, "energy_above_hull_meV_per_atom": 26, "cohesive_energy_eV_per_atom": 4.01, "band_gap_eV": 0.0, "states_at_fermi_level_per_eV_per_atom": 0.39, "unenhanced_sommerfeld_coefficient_mJ_per_K2_per_mol_of_atoms": 0.93, "density_g_per_cm3": 7.82, "volume_Å3_per_atom": 12.28, "magnetic_order": "ferromagnetic", "kind_of_order_is_decided_in_this_method": true, "net_moment_μB_per_formula_unit": 27.15, "dimensions_of_bonding": 3, "is_polar": false, "nearest_neighbours_Å": {"Mn–Co": 2.45, "Mn–Ga": 2.58}, "neighbours": {"Mn1": "6 Co (2 at 2.45, 2 at 2.46 and 2 at 2.55 Å), 2 Ga at 2.58 Å and 5 Mn (1 at 2.72 and 4 at 2.95 Å)", "Mn2": "7 Co at 2.45 to 2.56 Å, 1 Ga at 2.60 Å and 6 Mn at 2.80 to 3.00 Å", "Co1": "8 Mn (4 at 2.46 and 4 at 2.56 Å), 4 Co at 2.89 Å and 2 Ga at 2.92 Å", "Co2": "8 Mn (4 at 2.45 and 4 at 2.50 Å) and 6 Co (2 at 2.89 and 4 at 2.92 Å)", "Co3": "8 Mn (2 at 2.51, 4 at 2.54 and 2 at 2.55 Å), 2 Ga at 2.88 Å and 4 Co (2 at 2.92 and 2 at 2.95 Å)", "Ga": "8 Mn (4 at 2.58 and 4 at 2.60 Å) and 6 Co (4 at 2.88 and 2 at 2.92 Å)"}, "lowest_mixture_of_other_formulas": [{"formula": "Mn2Co", "space_group": "I4/mmm", "share_of_atoms": 0.633, "formation_energy_eV_per_atom": -0.227, "structure_is_from": "our own calculations"}, {"formula": "Mn4Co11Ga5", "space_group": "R-3m", "share_of_atoms": 0.333, "formation_energy_eV_per_atom": -0.213, "structure_is_by_analogy": true}, {"formula": "MnCo2", "space_group": "Cmmm", "share_of_atoms": 0.033, "formation_energy_eV_per_atom": -0.151, "structure_is_from": "our own calculations"}], "energy_above_that_mixture_meV_per_atom": 26}, "run_times": {"relaxation_and_ground_state": ["The learned potential PET-OMat, first guess at the structure, which DFT may not use (12 atoms): 7 s on 4 vCPUs (Intel Xeon).", "r²SCAN single point, 19 runs (spin-polarised): from 15 s (12 atoms, 240 k-points, light settings) to 8.6 min (48 atoms, 144 k-points) on 4 vCPUs, summing to 24 min.", "r²SCAN single point, 4 runs (spin-polarised): from 9 s (12 atoms, 216 k-points, light settings) to 13 s (12 atoms, 576 k-points) on 16 vCPUs (AMD EPYC), summing to 44 s.", "r²SCAN single point (48 atoms, 60 k-points, spin-polarised, light settings): 3 s on one H100 GPU.", "r²SCAN relaxation, 2 runs (spin-polarised): 37 s (12 atoms, 270 k-points, 8 steps) and 3.1 min (48 atoms, 105 k-points, 7 steps) on 16 vCPUs.", "r²SCAN relaxation, 2 runs (24 atoms, spin-polarised): 78 s (144 k-points, 4 steps) and 88 s (140 k-points, 6 steps) on 4 vCPUs (AMD EPYC 9R45).", "r²SCAN single point, with its SCF unconverged, 6 runs (12 atoms, 216 k-points, spin-polarised, light settings): 3.9 to 13 min each on 4 vCPUs (Intel Xeon), summing to 39 min.", "r²SCAN single point, 7 runs (spin-polarised, light settings): from 65 s (12 atoms, 216 k-points) to 4.9 min (24 atoms, 135 k-points) on 16 vCPUs, summing to 16 min.", "r²SCAN single point, 10 runs (spin-polarised, light settings): from 53 s to 4.9 min (both of those: 12 atoms, 216 k-points) on 4 vCPUs, summing to 28 min.", "r²SCAN single point (12 atoms, 216 k-points, spin-polarised, light settings): 28 s on one H100 GPU.", "r²SCAN relaxation, with its SCF unconverged (24 atoms, 140 k-points, spin-polarised, 1 step): 18 min on 4 vCPUs (Intel Xeon Platinum 8488C).", "r²SCAN relaxation (24 atoms, 140 k-points, spin-polarised, 21 steps): 35 min on 32 vCPUs (AMD EPYC).", "r²SCAN single point with band energies (12 atoms, 576 k-points, bands at 256 k-points, spin-polarised): 39 s on 16 vCPUs (Intel Xeon).", "Together these used 32 vCPU-hours and 31 s of an H100."]}}